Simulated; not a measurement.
{"formula": "MgRh4Zn2Sn", "space_group": "P4/mmm", "property": "orbital make-up of the electronic states", "method": {"name": "r²SCAN, with Löwdin's projections of the states", "program": "our DFT code", "known_error": "In our tests on 61 crystals, our DFT code and VASP agreed within 0.05 eV on a centre and 1 point on a share nine times in ten, but another choice of orbitals often changes a share by 10 to 60% of itself, and typically moves a centre by 0.1 eV, or by 0.3 for an early metal's d and 0.7 for a metal's p."}, "notes": ["Our DFT code projects the states on free atoms' orbitals, made orthogonal by Löwdin's method, and our own script averages over energy, so counts and shares are approximate.", "A shell's centre is the mean energy of the middle 80% of its filled states, over all its element's atoms, and its marks are the means around their 10% and 90% points. Its count includes its share of the bonds, so a formally empty shell has one too.", "In our tests against measurement (in arXiv:1505.05245 and arXiv:2007.11150), r²SCAN put the d states of Zn and Cd 1.6 to 3.2 eV too high.", "Energies are from the Fermi level, and states are counted down to −12 eV, or −17 for Zn 3d, Sn 5s and Sn 5p. A shell may have gaps between its marks, so its centre is a mean and needn't be a level. Weight in a distant band can pull a mark far out, and the centre too.", "Densities of states are of both spins, and are converged to about 5%, except beside narrow peaks and in dips. Those at the Fermi level are averaged over about 0.1 eV, so beside a steep edge they take in its tail.", "The rest of the states lies in shells that aren't named, such as most elements' outer s, or in no orbital, as between the atoms. Most metals' empty p shells aren't projected on, so their neighbours' counts and shares take in part of that weight.", "These states are calculated without spin–orbit coupling, which would split Sn 5p."], "values": {"filled_shells": {"Rh 4d": {"electrons_per_atom": 8.7, "centre_eV": -2.18, "lower_mark_eV": -4.4, "upper_mark_eV": -0.8}, "Zn 3d": {"electrons_per_atom": 10.0, "centre_eV": -6.91, "lower_mark_eV": -7.1, "upper_mark_eV": -6.3}, "Sn 5s": {"electrons_per_atom": 1.3, "centre_eV": -8.47, "lower_mark_eV": -9.9, "upper_mark_eV": -3.7}, "Sn 5p": {"electrons_per_atom": 2.8, "centre_eV": -4.25, "lower_mark_eV": -6.9, "upper_mark_eV": -1.3}}, "states_at_the_fermi_level_per_eV_per_atom": 0.3, "mean_states_per_eV_per_atom_in_ranges_from_the_fermi_level": {"−1.5 to 0 eV": 1.11, "−0.3 to 0 eV": 0.36, "0 to 0.3 eV": 0.28, "0 to 1.5 eV": 0.29}, "shares_at_the_fermi_level_percent": {"Rh 4d": 73, "Sn 5p": 7, "Sn 5s": 1, "Zn 3d": 1, "the rest": 18}, "states_at_the_fermi_level_per_eV_per_atom_of_its_element": {"Rh 4d": 0.44, "Zn 3d": 0.011, "Sn 5s": 0.028, "Sn 5p": 0.17}}, "structure": {"cell": {"a": 4.339, "c": 6.118}, "sites": [["Mg", "1a", 0, 0, 0], ["Rh", "4i", 0, 0.5, 0.2499], ["Zn", "1b", 0, 0, 0.5], ["Zn", "1c", 0.5, 0.5, 0], ["Sn", "1d", 0.5, 0.5, 0.5]], "relaxed_in": "r²SCAN", "starting_structure": "a calculated one from the Open Quantum Materials Database"}, "ground_state": {"method": "r²SCAN", "program": "our DFT code", "energy_above_hull_meV_per_atom": 13, "magnetic_order": "none"}, "notes_on_the_results": {"notes": ["Within 1.5 eV of the Fermi level the density of states, per eV and atom and averaged over about 0.1 eV, is highest (2.07) at −1.20 eV. It stays above half of that from −2.28 to −0.68 eV, which reaches beyond those 1.5 eV. Within 1.5 eV of the Fermi level it is lowest (0.14) at +0.50 eV."]}, "run_times": {"this_property": ["Our DFT code, r²SCAN single point with density of states (8 atoms, 384 k-points, 2,475-point k-mesh for the density of states): 37 s on 4 vCPUs (AMD EPYC)."]}}